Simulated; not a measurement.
{"formula": "Ca2TeSe", "space_group": "P4/mmm", "property": "relaxed structure and formation energy", "method": {"name": "r²SCAN+rVV10", "program": "dft"}, "notes": ["A learned potential took the relaxation's first steps, and DFT finished it. No distortion of lower symmetry was looked for, except any that an order of spins or orbitals brings, so the crystal may be unstable against one.", "The values with spin–orbit coupling rest on a further run, with no atom moved. All the others leave it out.", "The hull is built from a list of measured and predicted phases of these elements, in the same method. Most of those were relaxed by a learned potential and then loosely by DFT, which in a few left the potential's cell as it was.", "A label such as Ca1 counts that element's sites, in the structure's order.", "The formation energy is relative to fcc Ca, trigonal Te and trigonal Se.", "The gap in r²SCAN+rVV10 is typically 20 to 30% too narrow, by our tests.", "With spin–orbit coupling a gap in r²SCAN+rVV10 is usually too narrow, so it needn't be nearer the real one than the gap without."], "caution": "Some of these results are doubtful; see the notes after them.", "values": {"formation_energy_eV_per_atom": -2.083, "energy_above_hull_meV_per_atom": 49, "cohesive_energy_eV_per_atom": 4.49, "band_gap_eV": 2.08, "gap_is_direct": true, "least_direct_gap_eV": 2.08, "density_g_per_cm3": 4.1, "volume_Å3_per_atom": 29.01, "magnetic_order": "none", "formation_energy_with_spin_orbit_eV_per_atom": -2.077, "band_gap_with_spin_orbit_eV": 1.85, "least_direct_gap_with_spin_orbit_eV": 1.85, "dimensions_of_bonding": 3, "is_polar": false, "nearest_neighbours_Å": {"Ca–Se": 3.07, "Ca–Te": 3.07}, "neighbours": {"Ca1": "2 Te at 3.07 Å and 4 Se at 3.07 Å [CaTe₂Se₄ octahedron]", "Ca2": "2 Se at 3.07 Å and 4 Te at 3.07 Å [CaSe₂Te₄ octahedron]", "Te": "6 Ca at 3.07 Å", "Se": "6 Ca at 3.07 Å"}, "lowest_mixture_of_other_formulas": [{"formula": "CaSe", "space_group": "Fm-3m", "share_of_atoms": 0.5, "formation_energy_eV_per_atom": -2.337, "structure_is_from": "the Materials Project"}, {"formula": "CaTe", "space_group": "Fm-3m", "share_of_atoms": 0.5, "formation_energy_eV_per_atom": -1.927, "structure_is_from": "the Materials Project"}], "energy_above_that_mixture_meV_per_atom": 49}, "structure": {"cell": {"a": 4.345, "c": 6.145}, "sites": [["Ca", "1a", 0, 0, 0], ["Ca", "1d", 0.5, 0.5, 0.5], ["Te", "1b", 0, 0, 0.5], ["Se", "1c", 0.5, 0.5, 0]], "relaxed_in": "r²SCAN+rVV10", "before_relaxation": {"source": "a calculated one from the Alexandria database", "space_group": "P4/mmm", "cell": {"a": 4.382, "c": 6.196}, "sites": [["Ca", "1a", 0, 0, 0], ["Ca", "1d", 0.5, 0.5, 0.5], ["Te", "1b", 0, 0, 0.5], ["Se", "1c", 0.5, 0.5, 0]]}}, "notes_on_the_results": {"notes": ["Through its 2 Te and 4 Se, Ca1 shares edges with 12 Ca, and corners with 6 Ca (Ca–Te/Se–Ca 180°). Through its 4 Te and 2 Se, Ca2 shares edges with 12 Ca, and corners with 6 Ca (Ca–Se/Te–Ca 180°).", "Another structure of this formula, one from Alexandria in space group R-3m, lies 28 meV per atom below the crystal. That structure has a formation energy of −2.111 eV per atom and 28.6 Å³ per atom, and is listed with 4 atoms in its primitive cell. On its own mesh of k-points, that structure's gap is 1.9 eV in r²SCAN+rVV10.", "No moments survive from a start with parallel spins.", "The band gap is direct, at Γ."], "on_the_method": {"known_error": "On compounds with a large volume per atom in our tests, it missed measured formation enthalpies by 0.06 eV per atom and volumes by 1.7% on average. Its competing phases and elements may have used any of our builds. Put on one zero, their energies agreed within 0.13 meV per atom in nine of ten, but about one magnetic run in fifty ended in another state."}}, "run_times": {"relaxation_and_ground_state": ["The learned potential PET-MAD, first guess at the structure, which DFT may not use (4 atoms): 15 s on 4 vCPUs (AMD EPYC).", "r²SCAN+rVV10 single point, 3 runs (4 atoms): from 5 s (64 k-points) to 7 s (360 k-points) on 4 vCPUs, summing to 18 s.", "r²SCAN+rVV10 relaxation (4 atoms, 72 k-points, 5 steps): 7 s on 4 vCPUs (Intel Xeon).", "r²SCAN+rVV10 single point with band energies, 2 runs (4 atoms, 72 k-points): 5 s (bands at 13 k-points) and 8 s (bands at 78 k-points) on 4 vCPUs.", "r²SCAN+rVV10+SOC single point with band energies (4 atoms, 64 k-points, bands at 10 k-points): 8 s on 4 vCPUs (AMD EPYC).", "r²SCAN+rVV10+SOC single point with band energies (4 atoms, 64 k-points, with a search for the band edges over many further k-points): 4 s on 16 vCPUs (AMD EPYC).", "Together these used 5.1 vCPU-minutes."]}}